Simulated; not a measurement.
{"formula": "C14H19N3", "space_group": "P2_1", "property": "relaxed structure and formation energy", "method": {"name": "r²SCAN+rVV10", "program": "dft", "known_error": "On molecular and organic crystals with hydrogen in our tests, none with a Hubbard U, it put 14 formation energies 0.1 eV per atom below their measured enthalpies, and made volumes 5% too small, on average. Its competing phases and elements may have used any of our builds. Put on one zero, their energies agreed within 0.13 meV per atom in nine of ten, but about one magnetic run in fifty ended in another state."}, "notes": ["The hull is built from a list of measured and predicted phases of these elements, in the same method. Most of those were relaxed by a learned potential and then loosely by DFT, which in a few left the potential's cell as it was.", "The formation energy leaves out zero-point energy, which matters with so much hydrogen.", "The cohesive energy is relative to free atoms, and not to free molecules.", "An organic compound can lie far above the hull and still keep, since its bonds change only over high barriers.", "The groups are judged by their atoms' distances, and leave out bonds to metals.", "A label such as C1 counts that element's sites, in the structure's order.", "The formation energy is relative to graphite, H₂ molecules and N₂ molecules.", "Our list of phases has no other structure of this formula, so none was compared.", "In a crystal of molecules, the gap in r²SCAN+rVV10 was typically 35 to 45% narrower than by G₀W₀ in our tests."], "structure": {"cell": {"a": 7.721, "b": 5.772, "c": 13.718, "beta": 94.95}, "sites": [["C", "2a", 0.0046, 0, 0.236], ["C", "2a", 0.133, 0.5588, 0.0498], ["C", "2a", 0.1349, 0.3969, 0.2641], ["C", "2a", 0.1487, 0.5481, 0.4364], ["C", "2a", 0.1761, 0.7911, 0.7874], ["C", "2a", 0.1979, 0.5307, 0.5361], ["C", "2a", 0.1993, 0.3799, 0.3714], ["C", "2a", 0.2602, 0.5845, 0.8067], ["C", "2a", 0.2785, 0.3663, 0.1936], ["C", "2a", 0.2972, 0.3434, 0.5719], ["C", "2a", 0.3015, 0.1946, 0.4081], ["C", "2a", 0.3184, 0.2309, 0.0304], ["C", "2a", 0.3493, 0.1757, 0.5078], ["C", "2a", 0.4144, 0.5585, 0.211], ["H", "2a", 0.0451, 0.6407, 0.0975], ["H", "2a", 0.0683, 0.6924, 0.4091], ["H", "2a", 0.0587, 0.5212, 0.9803], ["H", "2a", 0.0746, 0.5662, 0.2517], ["H", "2a", 0.1256, 0.9106, 0.2541], ["H", "2a", 0.1582, 0.6632, 0.5856], ["H", "2a", 0.2152, 0.9707, 0.7907], ["H", "2a", 0.2345, 0.6852, 0.0345], ["H", "2a", 0.2523, 0.2107, 0.9573], ["H", "2a", 0.3323, 0.3286, 0.6498], ["H", "2a", 0.3428, 0.2002, 0.2111], ["H", "2a", 0.3454, 0.0624, 0.3596], ["H", "2a", 0.3526, 0.0588, 0.0593], ["H", "2a", 0.3535, 0.7298, 0.2075], ["H", "2a", 0.3949, 0.5563, 0.8317], ["H", "2a", 0.4279, 0.0298, 0.5348], ["H", "2a", 0.4405, 0.327, 0.0226], ["H", "2a", 0.4865, 0.5399, 0.2825], ["H", "2a", 0.5073, 0.5534, 0.1554], ["N", "2a", 0.0069, 0.7331, 0.7598], ["N", "2a", 0.1462, 0.4028, 0.792], ["N", "2a", 0.2027, 0.3445, 0.0929]], "relaxed_in": "r²SCAN+rVV10", "before_relaxation": {"source": "a measured one from the Crystallography Open Database", "space_group": "P2_1", "cell": {"a": 7.908, "b": 5.891, "c": 14.029, "beta": 95.69}, "sites": [["C", "2a", 0.0091, 0, 0.2343], ["C", "2a", 0.1362, 0.5537, 0.0527], ["C", "2a", 0.1366, 0.3915, 0.2622], ["C", "2a", 0.1424, 0.5354, 0.4315], ["C", "2a", 0.1696, 0.7798, 0.7846], ["C", "2a", 0.1879, 0.518, 0.5295], ["C", "2a", 0.1983, 0.3761, 0.3684], ["C", "2a", 0.2504, 0.5785, 0.8011], ["C", "2a", 0.2784, 0.3626, 0.1947], ["C", "2a", 0.2888, 0.3406, 0.5654], ["C", "2a", 0.3026, 0.2, 0.406], ["C", "2a", 0.3214, 0.2372, 0.0339], ["C", "2a", 0.3464, 0.1821, 0.5039], ["C", "2a", 0.4119, 0.5508, 0.2146], ["H", "2a", 0.0588, 0.6217, 0.095], ["H", "2a", 0.0723, 0.6576, 0.4073], ["H", "2a", 0.0739, 0.5214, 0.9902], ["H", "2a", 0.0876, 0.5468, 0.2506], ["H", "2a", 0.1127, 0.9191, 0.2472], ["H", "2a", 0.1494, 0.6283, 0.5718], ["H", "2a", 0.2192, 0.9268, 0.7882], ["H", "2a", 0.2292, 0.6594, 0.0443], ["H", "2a", 0.2642, 0.2187, 0.9691], ["H", "2a", 0.3186, 0.3276, 0.6325], ["H", "2a", 0.3365, 0.2153, 0.212], ["H", "2a", 0.344, 0.0912, 0.3641], ["H", "2a", 0.356, 0.0882, 0.06], ["H", "2a", 0.3557, 0.6993, 0.2102], ["H", "2a", 0.369, 0.5627, 0.8185], ["H", "2a", 0.4163, 0.0604, 0.5287], ["H", "2a", 0.4219, 0.3335, 0.0315], ["H", "2a", 0.4702, 0.531, 0.279], ["H", "2a", 0.4948, 0.5422, 0.1672], ["N", "2a", 0.0021, 0.7278, 0.7618], ["N", "2a", 0.1384, 0.4009, 0.7894], ["N", "2a", 0.2054, 0.343, 0.0949]]}}, "values": {"formation_energy_eV_per_atom": -0.053, "energy_above_hull_meV_per_atom": 158, "cohesive_energy_eV_per_atom": 4.68, "band_gap_eV": 3.22, "gap_is_direct": false, "least_direct_gap_eV": 3.31, "density_g_per_cm3": 1.25, "volume_Å3_per_atom": 8.46, "magnetic_order": "none", "covalent_groups_of_non_metals_per_formula_unit": {"C14H19N3": 1}, "dimensions_of_bonding": 0, "is_polar": true, "nearest_neighbours_Å": {"C–H": 1.08, "C–N": 1.32, "C–C": 1.37}, "neighbours": {"C1": "1 H at 1.08 Å and 2 N at 1.32 and 1.35 Å (N–C–N 112°)", "C2 and C12": "3 H at 1.09 to 1.11 Å and 1 N at 1.45 Å", "C3 and C9": "1 H at 1.09 to 1.10 Å, 1 N at 1.46 Å and 2 C at 1.52 to 1.54 Å", "C4, C6, C10, C11 and C13": "1 H at 1.08 to 1.09 Å and 2 C at 1.39 to 1.40 Å (C–C–C 120 to 121°)", "C5 and C8": "1 H at 1.08 Å, 1 N at 1.37 Å and 1 C at 1.37 Å (N–C–C 105 to 110°)", "C7": "3 C (2 at 1.40 and 1 at 1.52 Å)", "C14": "3 H at 1.09 Å and 1 C at 1.53 Å", "H1, H2, H3, H4, H5, H6, H7, H8, H9, H10, H11, H12, H13, H14, H15, H16, H17, H18 and H19": "1 C at 1.08 to 1.11 Å", "N1": "3 C (1 at 1.35, 1 at 1.37 and 1 at 1.46 Å)", "N2": "2 C at 1.32 and 1.37 Å (105° apart)", "N3": "3 C (2 at 1.45 and 1 at 1.46 Å)"}, "lowest_mixture_of_other_formulas": [{"formula": "CH4", "space_group": "I-43m", "share_of_atoms": 0.347, "formation_energy_eV_per_atom": -0.258, "structure_is_from": "the Materials Project"}, {"formula": "NH3", "space_group": "P2_13", "share_of_atoms": 0.333, "formation_energy_eV_per_atom": -0.365, "structure_is_from": "the Materials Project"}, {"formula": "C", "share_of_atoms": 0.319}], "energy_above_that_mixture_meV_per_atom": 158}, "measured": ["Measured at 173 K: a = 7.908 Å, b = 5.891 Å, c = 14.029 Å and β = 95.69° (Journal of Organic Chemistry, 2004; COD 4021289). The relaxed volume is 6.3% smaller. In the measured cell, the relaxed fractional coordinates put every atom but H within 0.13 Å of its measured place, and every H within 0.28 Å. A measured place of H is often rough, above all where it was found with X-rays, which hardly see H and put it too near the atom that it is bonded to."], "notes_on_the_results": {"notes": ["DFT reaches this structure both by itself and after a learned potential has taken the relaxation's first steps. No distortion of lower symmetry was looked for, except any that an order of spins or orbitals brings, so the crystal may be unstable against one.", "Its volume ends 6% smaller than in the measured structure from which it began. The calculation leaves out thermal and zero-point expansion.", "The strongest bonds, judged by their lengths, form separate C₁₄H₁₉N₃ groups, and the shortest contact between those is H–H at 2.03 Å. Between atoms other than H it is C–N at 3.35 Å.", "No moments survive from a start with parallel spins.", "The band gap is indirect, from the zone-boundary point k = (0.5, 0, −0.5) to Γ. The least direct gap lies at a point near k = (0.18, 0, −0.11). Here k is in the reciprocal axes of the conventional cell."]}, "run_times": {"relaxation_and_ground_state": ["The learned potential PET-MAD, first guess at the structure, which DFT may not use (72 atoms): 46 s on 4 vCPUs (AMD EPYC).", "r²SCAN+rVV10 single point, 2 runs (72 atoms, 18 k-points, spin-polarised): 29 to 30 s each on 16 vCPUs (Intel Xeon).", "r²SCAN+rVV10 relaxation, 3 runs (72 atoms): from 29 s (12 k-points, 11 steps) to 2.3 min (18 k-points, 13 steps) on 16 vCPUs (Intel Xeon), summing to 3.4 min.", "r²SCAN+rVV10 single point with band energies, 2 runs (72 atoms, 18 k-points): 48 s (bands at 57 k-points) and 59 s (bands at 89 k-points) on 16 vCPUs (Intel Xeon).", "Together these used 1.7 vCPU-hours."]}}